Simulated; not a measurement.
{"title": "A matched pair for the selective deposition of TiN: TiBr₄, with SiMe₃(NMe₂) as the inhibitor, on Ru(0001) and on SiO₂", "precursor": "TiBr₄ [titanium tetrabromide]", "inhibitor": "SiMe₃(NMe₂) [(dimethylamino)trimethylsilane]", "co-reactant": "NH₃ [ammonia]", "series": ["Selective deposition: TiBr₄ [titanium tetrabromide], after SiMe₃(NMe₂) [(dimethylamino)trimethylsilane], on two surfaces. The first is each member in turn, and the second is amorphous SiO₂ with 4.1 OH per nm²", "Selective deposition: each precursor, after SiMe₃(NMe₂) [(dimethylamino)trimethylsilane], on two surfaces. The first is bare Ru(0001), and the second is amorphous SiO₂ with 4.1 OH per nm²"], "method": "Plane-wave PAW DFT, on periodic slabs. Learned potentials quenched any glass and proposed the poses and paths, and r²SCAN+rVV10 refined the lowest, so it gives the structures, bond lengths and charges. The other functionals' energies are single points on those structures, with hybrids only where the slab has a gap. A lower pose or path may exist, and only a few sorts of first reaction were searched. On a layer those were up to three sorts at what is left of the surface, and one attack on the inhibitor.", "known_errors": "Such calculations failed our test of whether they predict a measured selectivity. A kinetic rule, which we fixed beforehand, turned their energies into a call of growth on one surface, on the other, or with no selectivity. It was right for 22 of 50 published cases (44%), where always saying “no selectivity” is right for 25. Of the 25 selective cases it got 6 and had 3 backwards, and it called 9 of the other 25 selective. Where all the functionals agreed it was right for 19 of 38. On 24 further cases it got 11, as does that same guess. This tests the slabs, the energies and that rule together, and says nothing of any one energy's accuracy. The simpler comparisons of rates that are given here weren't tested themselves, and neither they nor the methods' agreement should be read as a forecast of whether or where a film grows. Each surface is one small, ideal patch, which is taken to stay as it is. A rate is that of the most reactive site that was found, however scarce, so a face with few such sites can seem as reactive as one with many. Steps, grain boundaries, dirt, later reactions, the precursor's decomposition in the gas and the growth of nuclei are left out, so a ratio of first steps' rates isn't a film's selectivity. This method's transition states missed our check against measurements: r²SCAN+rVV10 put 18 of 19, mostly of small molecules on silicon and metals, lower against the gas than experiments do, and was off by 0.38 eV on average (76% of their mean size, or 3.7 decades in a rate at 250 °C), and rev-vdW-DF2 by 0.30 eV (59%). A second check judged r²SCAN+rVV10's mean errors by pass marks that we fixed beforehand. Its measurements are mostly of small molecules, and its desorptions mostly of weakly bound ones, near 200 K. The 55 free-energy barriers to desorption from metals were 22% off, mostly too high, which passes, but is no better than guessing one value for all (rev-vdW-DF2 was 30% off, mostly too low, and misses). Without Au and Ag r²SCAN+rVV10's error is 32%, which would miss. The 31 on bare oxides and graphite were 18% off, which passes (rev-vdW-DF2 was 29% off, and misses). The 20 prefactors of desorption were 1.5 decades off, mostly too high, which only just passes, but is no better than guessing one value for all. The 16 free-energy barriers to a first reaction on metals were 26% off, mostly too low, which misses (rev-vdW-DF2 was 26% off, mostly too low, and misses). The 14 free-energy barriers to a layer's decomposition on metals were 51% off, mostly too high, which misses, and is no better than guessing one value for all (rev-vdW-DF2 was 50% off, and misses). The worst was four times too high, in a perfect layer that left its fragments no free site, and 3 more layers gave no value. The 10 chances that a precursor reacts at a collision were 4.2 decades off, too high in 8, which misses, and is no better than guessing one value for all (rev-vdW-DF2 was 4.0 decades off, too high in 8, and misses). About half of those references are our estimates from the dose that saturates a face, whereas the calculation is for its best site. The 12 chances that H₂ or CH₄ reacts at a collision with a metal were 1.6 decades off, too high in 12, which passes (rev-vdW-DF2 was 1.0 decades off, too high in 10, and passes). The 43 full layers' densities were 27% off, which misses. On metals the outcome was right for 42 of 43 molecules that react on heating, and 18 of 27 that leave whole, which misses. Another 5 of its slowest cases hadn't ended. No rate was checked for a precursor of Mo, Ru or Hf, on a native oxide, or for any precursor on a layer. The SiO₂ slab isn't in its lowest form. The values here count from the slab as it was prepared, unless they say otherwise.", "definitions": "Energies are electronic ones, in eV, with no zero-point term. A binding energy, a top and a reaction energy count from the surface and the molecule apart, and are negative where they lie lower. A reaction's top is its highest saddle, or what stands in for one, and its products may lie higher still. Its barrier is that top above the whole molecule's bound state, as it's given. No barrier was searched between that state and the gas or a path's start, so the desorption barrier is taken as the binding's size. A reaction's values are those of the site where its path was followed, and its product may lie lower at another. A table of the fastest reaction's rates takes each method's own fastest at each temperature. But on a layer each reaction's way in from the gas was followed too, and gives the top where it's the harder step. A layer's loss counts from the intact layer, with any co-reactant apart. It's that of one of the better-held molecules, so a weaker one may go sooner, and the last ones later. A method that has no value for it is given r²SCAN+rVV10's in the fates. Those and the uptakes are a freshly dosed layer's, before any co-reactant. A star marks what is bound to the surface, and ·H a molecule or ligand that has taken up a hydrogen.", "rates": {"about": "Rates are by transition-state theory, from each named method's energies on r²SCAN+rVV10's structures, with a value for each temperature. The spread is the range of the methods' logarithms. rev-vdW-DF2 and optB88-vdW are close kin, so their agreement shows little. Gases are ideal, with their translation, rigid rotation, symmetry number and spin. Calculated vibrations are r²SCAN+rVV10's harmonic ones, of the whole molecule and of the surface's light atoms that it engages. A small imaginary one counts as real, and any under 50 cm⁻¹ is raised to that. Vibrations from the clean face are r²SCAN+rVV10's harmonic ones for the same sort of state without the inhibitor, so they leave out any entropy that crowding takes. Estimated vibrations come from a rule of ours, which turns a gas's rigid motions into soft vibrations and is fitted to calculated ones, so their prefactors are only typical ones. On 919 calculated states, most of them outside that fit, it misses the free energy's thermal part by 12% on average (about 13-fold in a rate at 280 °C), and by far more with bulky ligands, so it's shifted to match a like calculated state where there is one. Every site is taken to cover 0.2 nm², to match the calculated one, to ignore its neighbours and to trap each molecule that strikes it while it's empty. Desorption follows from that by detailed balance. “At once” marks a constant over kT/h, about 10¹³ s⁻¹, where this theory fails and no spread is given. A reaction's rate is how fast an unreacted site is converted for good, if that were its only reaction. A product can fall back until its by-product leaves, or until a further step uses it up, which is assumed to take a second. Only the time that a site spends unreacted is counted, unless a reaction's note says otherwise, so a rate can exceed that step's. A layer's group that leaves as a molecule counts as lost only once it's in the gas. An H atom that splits off an arriving molecule on a metal is assumed not to return. The rate includes the wait for a molecule, so it can't exceed the collisions, and methods that all reach that limit may still differ on the barrier. Tunnelling, other conformers and a weakly bound molecule's free gliding are left out, so the spread isn't the whole error. These are single steps on an ideal face, and not rates of growth.", "celsius": [250, 400, 550], "pressures_Pa": {"precursor": 10, "inhibitor": 100, "co-reactant": 100}}, "surfaces": {"Ru(0001)": {"is": "bare Ru(0001)", "work_function_eV": {"r²SCAN+rVV10": 5.15}}, "SiO₂": {"is": "amorphous SiO₂ with 4.1 OH per nm²", "note": "This is one patch of 1.5 nm² of one glass, whose sites differ from each other and from other patches'. It has strained small rings, and hollows about 5 Å deep.", "its_form_here": "These are the values of another form of the surface, 0.02 eV below the prepared one in r²SCAN+rVV10, to which it relaxed once a molecule was taken off.", "slab's_band_edges_from_the_vacuum_eV": {"r²SCAN+rVV10": {"highest_filled": -7.92, "lowest_empty": -1.74}, "HSE06-D3(BJ)": {"highest_filled": -8.86, "lowest_empty": -1.55}}}}, "precursor_on_the_clean_surfaces": {"Ru(0001)": {"cell": "1.01 nm², 64 atoms before the gas, 3×3 k-points and 510 eV", "doubts": ["Some of these results are doubtful; see the notes after them."], "whole_molecule": {"held_by": "4 bonds between its Ti and the face's Ru and 8 bonds between its Br and the face's Ru", "shortest_distances_Å": {"its Ti to the face's Ru": 2.38, "its Br to the face's Ru": 2.62}, "its_most_stretched_bond": "Ti–Br, by 23%", "bader_charge_of_the_bound_molecule_e": -0.46, "binding_energy_eV": {"r²SCAN+rVV10": -4.45, "rev-vdW-DF2": -3.8, "optB88-vdW": -3.64, "spread": "0.81 eV (18%)"}, "vibrations": "calculated", "desorption": {"log10_prefactor_per_second_at_400_C": 16.9, "log10_rate_constant_per_second": {"r²SCAN+rVV10": [-24.7, -15.4, -9.5], "rev-vdW-DF2": [-18.4, -10.5, -5.6], "optB88-vdW": [-16.9, -9.3, -4.6], "spread": [7.8, 6.1, 4.9]}}}, "fastest_reaction_by_r²SCAN+rVV10_at_400_C": {"equation": "TiBr₄ → TiBr₃* + Br*", "doubts": ["Some of these results are doubtful; see the notes after them."], "sort": "scission of its Ti–Br bond", "lengths_at_its_top_Å": {"Ti–Br, parting": 3.11}, "bader_charge_of_the_gas's_atoms_at_its_end_e": -0.44, "reaction_energy_eV": {"r²SCAN+rVV10": -4.65, "rev-vdW-DF2": -4.02, "optB88-vdW": -3.86, "spread": "0.79 eV (17%)"}, "vibrations": "calculated", "log10_prefactor_per_second_at_400_C": 12.6, "notes_on_the_results": {"doubts": ["By r²SCAN+rVV10 at 400 °C its product mostly falls back, so its rate rests on the assumed further step, and would be higher if that is quicker, as when its parts move apart on the metal or one of them desorbs.", "One of its bonds parts where no saddle was located, so its saddle is that of another stage."]}}, "notes_on_the_results": {"doubts": ["The bound molecule has a bond far longer than in the gas (Ti–Br, by 23%), so it's only loosely called whole."]}}}, "inhibitor_on_the_clean_surfaces": {"Ru(0001)": {"cell": "1.01 nm², 64 atoms before the gas, 3×3 k-points and 510 eV", "whole_molecule": {"held_by": "1 bond between its N and the face's Ru", "shortest_distances_Å": {"its N to the face's Ru": 2.35}, "its_most_stretched_bond": "Si–N, by 5%", "bader_charge_of_the_bound_molecule_e": 0.03, "binding_energy_eV": {"r²SCAN+rVV10": -1.45, "rev-vdW-DF2": -1.1, "optB88-vdW": -1.15, "spread": "0.35 eV (24%)"}, "vibrations": "calculated", "desorption": {"log10_prefactor_per_second_at_400_C": 18.4, "log10_rate_constant_per_second": {"r²SCAN+rVV10": [5.0, 8.0, 9.9], "rev-vdW-DF2": [8.4, 10.7, 12.1], "optB88-vdW": [7.9, 10.3, 11.7], "spread": [3.4, 2.7, 2.2]}}}, "fastest_reaction_by_r²SCAN+rVV10_at_400_C": {"equation": "SiMe₃(NMe₂) → C₅H₁₄NSi* + H*, by C–H scission", "doubts": ["Some of these results are doubtful; see the notes after them."], "sort": "scission of one of its C–H bonds", "lengths_at_its_top_Å": {"C–H, parting": 1.45}, "bader_charge_of_the_gas's_atoms_at_its_end_e": -0.6, "reaction_energy_eV": {"r²SCAN+rVV10": -2.25, "rev-vdW-DF2": -1.81, "optB88-vdW": -1.68, "spread": "0.57 eV (25%)"}, "vibrations": "calculated", "log10_prefactor_per_second_at_400_C": 12.0, "notes_on_the_results": {"doubts": ["By r²SCAN+rVV10 at 400 °C its H could return within a second, so its rate holds only if that H is carried off.", "Its reaction energy is that of a lower form of the product, to which no way was calculated."]}}, "other_reactions": [{"equation": "SiMe₃(NMe₂) → SiMe₃* + NMe₂*", "doubts": ["Some of these results are doubtful; see the notes after them."], "r²SCAN+rVV10": {"reaction_energy_eV": -2.14}, "notes_on_the_results": {"doubts": ["No path was found.", "On its path the molecule comes near its periodic image, so the values include that contact.", "Its reaction energy is that of a lower form of the product, to which no way was calculated."]}}]}, "SiO₂": {"whole_molecule": {"shortest_distances_Å": {"its N to the face's H": 1.61}, "its_most_stretched_bond": "Si–N, by 3%", "bader_charge_of_the_bound_molecule_e": 0.12, "binding_energy_eV": {"r²SCAN+rVV10": -1.08, "rev-vdW-DF2": -1.06, "optB88-vdW": -1.3, "HSE06-D3(BJ)": -1.18, "ωB97M-V": -1.06, "spread": "0.24 eV (22%)"}, "vibrations": "calculated", "desorption": {"log10_prefactor_per_second_at_400_C": 18.2, "log10_rate_constant_per_second": {"r²SCAN+rVV10": [8.8, 10.9, 12.2], "rev-vdW-DF2": [9.0, 11.1, 12.4], "optB88-vdW": [6.7, 9.3, 10.9], "HSE06-D3(BJ)": [7.9, 10.2, 11.7], "ωB97M-V": [9.1, 11.1, 12.4], "spread": [2.4, 1.8, 1.5]}}}, "fastest_reaction_by_r²SCAN+rVV10_at_400_C": {"equation": "O–H* + SiMe₃(NMe₂) → O–SiMe₃* + HNMe₂", "doubts": ["Some of these results are doubtful; see the notes after them."], "sort": "exchange of its NMe₂ with the face's O–H", "lengths_at_its_top_Å": {"O–H, parting": 2.16, "H–N, forming": 1.02, "Si–O, forming": 1.93}, "reaction_energy_with_the_by_product_in_the_gas_eV": {"r²SCAN+rVV10": -0.99, "rev-vdW-DF2": -0.92, "optB88-vdW": -1.02, "HSE06-D3(BJ)": -1.01, "ωB97M-V": -1.0, "spread": "0.10 eV (10%)"}, "desorption_barrier_of_the_by_product_eV": {"r²SCAN+rVV10": 0.51, "rev-vdW-DF2": 0.47, "optB88-vdW": 0.66, "HSE06-D3(BJ)": 0.54, "ωB97M-V": 0.54, "spread": "0.19 eV (37%)"}, "vibrations": "calculated", "log10_prefactor_per_second_at_400_C": 12.1, "notes_on_the_results": {"doubts": ["An approximate top stands in for its transition state, so its rate is rough.", "Its top is a saddle that a separate search of ours found, and wasn't converged again here."]}}}}, "inhibitor_layers": {"Ru(0001)": {"form": "a layer of SiC₅H₁₄N from SiMe₃(NMe₂), held by C–Ru and N–Ru bonds (SiMe₃(NMe₂) → SiC₅H₁₄N* + ½ H₂)", "molecules_in_the_cell": 3, "molecules_per_nm2": 1.9, "height_Å": 5.4, "bonds_to_the_face": {"C–Ru": {"for_each_molecule": 3.0, "mean_Å": 2.33}, "N–Ru": {"for_each_molecule": 1.0, "mean_Å": 2.34}}, "share_of_the_face_hidden_from_above": 0.8, "widest_opening_from_above_Å": 1.8, "widest_opening_with_one_missing_Å": 7.6, "energy_of_adding_the_first_eV": {"r²SCAN+rVV10": -1.65, "rev-vdW-DF2": -1.35, "optB88-vdW": -1.29, "spread": "0.36 eV (22%)"}, "loss_by_heat": {"equation": "C₅H₁₄NSi* → CH₂* + C₄H₁₂NSi*", "doubts": ["Only the scission of one of each molecule's Si–C bonds was searched. Its other bonds may part far sooner.", "Some of these results are doubtful; see the notes after them."], "reaction_energy_eV": {"r²SCAN+rVV10": -0.73, "rev-vdW-DF2": -0.68, "optB88-vdW": -0.59, "spread": "0.14 eV (19%)"}, "vibrations": "calculated and estimated", "log10_rate_of_crossing_its_top_per_molecule_per_second": {"r²SCAN+rVV10": [10.6, 11.1, 11.4], "rev-vdW-DF2": [10.8, 11.3, 11.5], "optB88-vdW": [10.1, 10.7, 11.1], "spread": [0.7, 0.6, 0.4]}, "notes_on_the_results": {"doubts": ["By r²SCAN+rVV10 at 400 °C its product mostly falls back, so its rate of crossing is an upper limit on its decomposing by this path.", "Another proposed path, which might be lower, came to nothing in DFT.", "In C₅H₁₄NSi* → CH₂* + C₄H₁₂NSi* nothing was followed to the gas. Its products were reached by no joined path, and may still lie far above their lowest places. So the molecule may decompose nearly as fast as it crosses that top.", "Its reaction energy is that of a lower form of the product, to which no way was calculated."]}}, "loss_by_NH₃": {"equation": "C₅H₁₄NSi* + NH₃ → SiMe₃(NMe₂) + NH₂*", "doubts": ["Some of these results are doubtful; see the notes after them."], "reaction_energy_with_the_by_product_in_the_gas_eV": {"r²SCAN+rVV10": 0.57, "rev-vdW-DF2": 0.37, "optB88-vdW": 0.4, "spread": "0.20 eV (35%)"}, "vibrations": "calculated", "log10_rate_per_molecule_per_second": {"r²SCAN+rVV10": [-3.8, -2.3, -1.4], "rev-vdW-DF2": [-4.8, -3.1, -2.0], "optB88-vdW": [-4.1, -2.6, -1.6], "spread": [1.0, 0.8, 0.6]}, "notes_on_the_results": {"doubts": ["The layer is crowded, in that its weakest molecule gains 0.4 eV less than a lone one in r²SCAN+rVV10. Any one molecule's loss can relieve that, so a fast loss may only thin the layer."]}}}, "SiO₂": {"form": "a layer of SiC₃H₉ from SiMe₃(NMe₂), held by Si–O bonds, in place of some of the face's H (SiMe₃(NMe₂) + H* → SiC₃H₉* + C₂H₇N)", "molecules_in_the_cell": 4, "molecules_per_nm2": 2.8, "height_Å": 3.1, "bonds_to_the_face": {"Si–O": {"for_each_molecule": 1.0, "mean_Å": 1.67}}, "share_of_the_face_hidden_from_above": 0.79, "widest_opening_from_above_Å": 3.2, "widest_opening_with_one_missing_Å": 5.1, "face's_protons_left_in_the_cell": {"O–H": 2}, "energy_of_adding_the_first_eV": {"r²SCAN+rVV10": -1.06, "rev-vdW-DF2": -0.97, "optB88-vdW": -1.11, "HSE06-D3(BJ)": -1.12, "ωB97M-V": -1.06, "spread": "0.15 eV (14%)"}, "loss_by_heat": {"equation": "C₃H₉OSi* + H* → C₃H₁₀OSi", "doubts": ["Some of these results are doubtful; see the notes after them."], "reaction_energy_with_the_by_product_in_the_gas_eV": {"r²SCAN+rVV10": 2.16, "rev-vdW-DF2": 1.95, "optB88-vdW": 2.21, "HSE06-D3(BJ)": 2.31, "ωB97M-V": 2.17, "spread": "0.36 eV (17%)"}, "vibrations": "calculated and estimated", "log10_rate_per_molecule_per_second": {"r²SCAN+rVV10": [-1.4, 2.0, 4.1], "rev-vdW-DF2": [-0.4, 2.7, 4.7], "optB88-vdW": [-1.5, 2.2, 4.3], "HSE06-D3(BJ)": [-2.5, 1.3, 3.5], "ωB97M-V": [-1.7, 1.8, 3.9], "spread": [2.1, 1.4, 1.2]}, "notes_on_the_results": {"doubts": ["Its top has no imaginary vibration among the atoms that were moved, so it's very flat, or needs more of the face to move.", "A path with a saddle 0.28 eV lower was passed over, for its poorer product or its other stages.", "The step C₃H₉OSi* + H* → C₃H₁₀OSi uses up a cell's 2 remaining acidic H, so by itself it can take at most 2 of its 4 molecules, and only thins the layer.", "The layer is crowded, in that its weakest molecule gains 0.4 eV less than a lone one in r²SCAN+rVV10. Any one molecule's loss can relieve that, so a fast loss may only thin the layer."]}}, "loss_by_NH₃": {"equation": "C₃H₉Si* + NH₃ → C₃H₁₁NSi + H*", "doubts": ["Some of these results are doubtful; see the notes after them."], "reaction_energy_with_the_by_product_in_the_gas_eV": {"rev-vdW-DF2": 1.04, "optB88-vdW": 1.29, "HSE06-D3(BJ)": 1.15, "ωB97M-V": 1.1}, "vibrations": "calculated", "log10_rate_per_molecule_per_second": {"optB88-vdW": [-8.4, -6.3, -4.9], "HSE06-D3(BJ)": [-8.9, -6.7, -5.2], "ωB97M-V": [-8.9, -6.6, -5.2]}, "notes_on_the_results": {"doubts": ["The layer is crowded, in that its weakest molecule gains 0.4 eV less than a lone one in r²SCAN+rVV10. Any one molecule's loss can relieve that, so a fast loss may only thin the layer."]}}}}, "precursor_on_a_full_layer": {"Ru(0001)": {"note": "These take the layer as given, though r²SCAN+rVV10 doesn't show it to stay at 250 or 400 or 550 °C.", "cell": "1.57 nm², with 163 atoms in the slab and its layer, 2×2 k-points and a cutoff of 510 eV", "doubts": ["Some of these results are doubtful; see the notes after them."], "whole_molecule": {"held_by": "the charge that it has traded with the surface, with no bond or hydrogen bond, going by distances", "shortest_distances_Å": {"its Br to the face's Ru": 3.55}, "height_of_its_Ti_above_the_undisturbed_layer's_highest_heavy_atom_Å": 1.4, "bader_charge_of_the_bound_molecule_e": -0.58, "binding_energy_eV": {"r²SCAN+rVV10": -0.98, "rev-vdW-DF2": -0.64, "optB88-vdW": -0.88, "spread": "0.34 eV (35%)"}, "vibrations": "estimated", "desorption": {"log10_prefactor_per_second_at_400_C": 16.8, "log10_rate_constant_per_second": {"r²SCAN+rVV10": [8.7, 10.5, 11.6], "rev-vdW-DF2": [12.0, 13.1, "at once"], "optB88-vdW": [9.7, 11.3, 12.3], "spread": [3.3, 2.6, null]}}}, "notes_on_the_results": {"doubts": ["The whole precursor binds more strongly once it has entered between the inhibitors, which is listed as a reaction.", "The bound precursor is partly or wholly an ion, with no bond to the face or the layer. Such ions repel, so this binding holds only for about one to a cell, and doesn't show that they would fill the sites. No hybrid checked that transfer of charge, which semilocal functionals tend to overstate."]}}, "SiO₂": {"note": "These take the layer as given, though r²SCAN+rVV10 doesn't show it to stay at 400 or 550 °C.", "whole_molecule": {"shortest_distances_Å": {"its Br to an inhibitor's H": 2.79}, "height_of_its_Ti_above_the_undisturbed_layer's_highest_heavy_atom_Å": 1.3, "bader_charge_of_the_bound_molecule_e": 0.02, "binding_energy_eV": {"r²SCAN+rVV10": -0.47, "rev-vdW-DF2": -0.41, "optB88-vdW": -0.66, "HSE06-D3(BJ)": -0.68, "ωB97M-V": -0.56, "spread": "0.27 eV (57%)"}, "vibrations": "estimated", "desorption": {"log10_rate_constant_per_second": {"r²SCAN+rVV10": ["at once", "at once", "at once"], "rev-vdW-DF2": ["at once", "at once", "at once"], "optB88-vdW": [11.8, 13.0, "at once"], "HSE06-D3(BJ)": [11.6, 12.8, "at once"], "ωB97M-V": [12.7, "at once", "at once"]}}}, "fastest_reaction_by_r²SCAN+rVV10_at_400_C": {"equation": "O–[C₃H₉Si]* + TiBr₄ → O–TiBr₃* + [C₃H₉Si]Br, where the inhibitor's group is in square brackets", "sort": "an attack across the Si–O bond that anchors the inhibitor", "lengths_at_its_top_Å": {"Si–O, parting": 2.43, "Si–Br, forming": 2.85, "Ti–O, forming": 1.99}, "reaction_energy_with_the_by_product_in_the_gas_eV": {"r²SCAN+rVV10": -0.16, "rev-vdW-DF2": 0.0, "optB88-vdW": -0.02, "HSE06-D3(BJ)": -0.34, "ωB97M-V": -0.29, "spread": "0.34 eV (212%)"}, "desorption_barrier_of_the_by_product_eV": "The products lie under 0.1 eV higher apart than where the path ended, which may be a strained state.", "vibrations": "estimated", "log10_prefactor_per_second_at_400_C": 12.1}, "other_reactions": [{"equation": "O–H* + TiBr₄ → O–TiBr₃* + HBr", "r²SCAN+rVV10": {"reaction_energy_with_the_by_product_in_the_gas_eV": 0.93}}]}}, "precursor_on_a_layer_with_one_molecule_missing": {"Ru(0001)": {"note": "These take the layer as given, though r²SCAN+rVV10 doesn't show it to stay at 250 or 400 or 550 °C.", "cell": "1.57 nm², with 142 atoms in the slab and its layer, 2×2 k-points and a cutoff of 510 eV", "not_searched": ["No further reaction was searched, since in the learned potential the precursor reacts freely with the face itself."], "whole_molecule": {"held_by": "bonding of its Ti to the face's Ru and bonding of its Br to the face's Ru", "shortest_distances_Å": {"its Br to the face's Ru": 2.67, "its Ti to the face's Ru": 2.16}, "height_of_its_Ti_above_the_undisturbed_layer's_highest_heavy_atom_Å": -2.5, "bader_charge_of_the_bound_molecule_e": -0.71, "binding_energy_eV": {"r²SCAN+rVV10": -4.43, "rev-vdW-DF2": -3.8, "optB88-vdW": -3.8, "spread": "0.63 eV (14%)"}, "vibrations": "estimated", "desorption": {"log10_prefactor_per_second_at_400_C": 17.5, "log10_rate_constant_per_second": {"r²SCAN+rVV10": [-24.4, -15.0, -9.1], "rev-vdW-DF2": [-18.4, -10.3, -5.3], "optB88-vdW": [-18.3, -10.3, -5.2], "spread": [6.1, 4.7, 3.9]}}}, "fastest_reaction_by_r²SCAN+rVV10_at_400_C": {"equation": "TiBr₄ → its products* (Ti–Br parted)", "doubts": ["Some of these results are doubtful; see the notes after them."], "sort": "the reaction of a pose as DFT relaxed it", "reaction_energy_eV": {"r²SCAN+rVV10": -4.18, "rev-vdW-DF2": -3.5, "optB88-vdW": -3.52, "spread": "0.68 eV (16%)"}, "vibrations": "estimated", "notes_on_the_results": {"doubts": ["No barrier was found on the path to its product. By r²SCAN+rVV10 at 400 °C its product mostly falls back, so its rate rests on the assumed further step, and would be higher if that is quicker.", "That nothing hinders its way from the gas is the learned potential's finding alone."]}}, "other_reactions": [{"equation": "TiBr₄ → TiBr₃* + Br*", "doubts": ["Some of these results are doubtful; see the notes after them."], "r²SCAN+rVV10": {"reaction_energy_eV": -4.15}, "notes_on_the_results": {"doubts": ["At 400 °C its product mostly falls back.", "Its saddle wasn't followed down to the reactants and the products.", "The search moved inhibitors by up to 1.7 Å across the face, and the energies include that. No barrier to those moves was calculated, so the layer may block more than this shows.", "Other bonds changed too, or an inhibitor was pushed up, and the energies include that."]}}]}, "SiO₂": {"note": "These take the layer as given, though r²SCAN+rVV10 doesn't show it to stay at 400 or 550 °C.", "whole_molecule": {"shortest_distances_Å": {"its Br to the face's Si": 3.62}, "height_of_its_Ti_above_the_undisturbed_layer's_highest_heavy_atom_Å": 0.7, "bader_charge_of_the_bound_molecule_e": 0.03, "binding_energy_eV": {"r²SCAN+rVV10": -0.5, "rev-vdW-DF2": -0.44, "optB88-vdW": -0.7, "HSE06-D3(BJ)": -0.73, "ωB97M-V": -0.59, "spread": "0.29 eV (58%)"}, "vibrations": "estimated", "desorption": {"log10_rate_constant_per_second": {"r²SCAN+rVV10": ["at once", "at once", "at once"], "rev-vdW-DF2": ["at once", "at once", "at once"], "optB88-vdW": [11.4, 12.7, "at once"], "HSE06-D3(BJ)": [11.1, 12.4, 13.2], "ωB97M-V": [12.5, "at once", "at once"]}}}, "fastest_reaction_by_r²SCAN+rVV10_at_400_C": {"equation": "O–H* + TiBr₄ → O–TiBr₃* + HBr", "sort": "exchange of its Br with the face's O–H", "lengths_at_its_top_Å": {"O–H, parting": 1.35, "H–Br, forming": 1.59, "Ti–O, forming": 1.93}, "reaction_energy_with_the_by_product_in_the_gas_eV": {"r²SCAN+rVV10": 0.24, "rev-vdW-DF2": 0.28, "optB88-vdW": 0.08, "HSE06-D3(BJ)": 0.03, "ωB97M-V": 0.05, "spread": "0.25 eV (104%)"}, "desorption_barrier_of_the_by_product_eV": {"r²SCAN+rVV10": 0.35, "rev-vdW-DF2": 0.3, "optB88-vdW": 0.38, "HSE06-D3(BJ)": 0.36, "ωB97M-V": 0.3, "spread": "0.08 eV (23%)"}, "vibrations": "calculated and from the clean face and estimated", "log10_prefactor_per_second_at_400_C": 12.8}, "other_reactions": [{"equation": "O–[C₃H₉Si]* + TiBr₄ → O–TiBr₃* + [C₃H₉Si]Br, where the inhibitor's group is in square brackets", "r²SCAN+rVV10": {"reaction_energy_with_the_by_product_in_the_gas_eV": 0.12}}]}}, "comparison": {"about": "These are calculated steps on ideal slabs, and no forecast of whether or where a film grows, even where the methods agree. A rule that we built on such steps called 22 of 50 published cases of selective deposition rightly (44%), where always saying “no selectivity” gets 25. What follows comes from the same states as the rates above. The precursor's uptake is how often an empty site gains it for at least a second. Where the bound molecule stays that long, every collision is assumed to count, less any that a calculated saddle before that state turns back. Otherwise it's the collisions times the chance of its likeliest reaction that leaves its central atom there. It has a range where a product can fall back or carry that atom off, or where the whole molecule, if it ignored its neighbours, would fill most sites but leaves within a second, as the further step that uses that state up takes a second or no time. Where r²SCAN+rVV10 has a by-product leave within that second, its calculated exit is the further step, and gives no range. By our own criterion the inhibitor stays where a lone molecule takes the layer's form within 100 s at 100 Pa, and then can't return to the gas within a second. A form that loses an H to a metal, or an acidic one to a bare metallic nitride's N or a metal's adsorbed O (whose hop to the metal is assumed), stays instead unless it's over 0.2 eV uphill in free energy, with that H adsorbed or gone as H₂ at 0.1 Pa, and always where we lack the H's energy. The layer is then taken to be complete, unless heat removes one of its molecules, or takes one over the top of a scission on a metal (other than a β hydrogen's), within a second, which may only thin it, and the precursor then has no rate. Nor has it where a form that wouldn't last crosses such a top, or loses one of two fragments other than H, sooner than it returns to the gas. Otherwise, where no form stays the surface is taken to be clean, though a few molecules may still break there, and where only another form does, whose layer wasn't calculated, the precursor has no rate. A layer is full by our own cut-off on what a further molecule gains, and a missing molecule's site is as it was before the inhibitor came. Further bonds, cross-links and reactions of a molecule's leftover ligands are left out, and only a few sorts of loss were searched. A form that has given off a by-product is assumed not to return, though on a hydroxylated oxide it might, by taking a neighbouring OH's proton.", "the_inhibitor's_fate": {"Ru(0001)": {"note": "These leave out a possible way of decomposing, which wasn't searched.", "r²SCAN+rVV10": ["thins or decomposes", "thins or decomposes", "thins or decomposes"], "rev-vdW-DF2": ["thins or decomposes", "thins or decomposes", "thins or decomposes"], "optB88-vdW": ["thins or decomposes", "thins or decomposes", "thins or decomposes"]}, "SiO₂": {"r²SCAN+rVV10": ["stays", "is thinned by heat", "is thinned by heat"], "rev-vdW-DF2": ["stays", "is thinned by heat", "is thinned by heat"], "optB88-vdW": ["stays", "is thinned by heat", "is thinned by heat"], "HSE06-D3(BJ)": ["stays", "is thinned by heat", "is thinned by heat"], "ωB97M-V": ["stays", "is thinned by heat", "is thinned by heat"]}}, "log10_of_the_precursor's_uptake_on_Ru(0001)_over_that_on_SiO₂": {"without the inhibitor": {"r²SCAN+rVV10": [2.7, 3.2, 3.4], "rev-vdW-DF2": [4.0, 4.2, 4.2], "optB88-vdW": [2.7, 3.1, 3.4], "spread": [1.3, 1.1, 0.8]}}, "at_400_C": {"the inhibitor": "By r²SCAN+rVV10, on Ru(0001) the inhibitor thins or decomposes, and on SiO₂ it is thinned by heat. On Ru(0001) the layer's form lasts only if the H that it loses is carried off. On Ru(0001) heat breaks up a better-held molecule of the layer in very roughly 10^-11 s (C₅H₁₄NSi* → CH₂* + C₄H₁₂NSi*, -0.7 eV), though its fragments may rejoin. What that leaves can differ from the calculated gap. On Ru(0001) NH₃ removes a better-held molecule of the layer in about 10^2 s (C₅H₁₄NSi* + NH₃ → SiMe₃(NMe₂) + NH₂*, +0.6 eV), which may only thin it, as it's crowded. What that leaves can differ from the calculated gap. On SiO₂ the inhibitor's own barrier is rough, as its top is no saddle. On SiO₂ heat removes a better-held molecule of the layer in very roughly 10^-2 s (C₃H₉OSi* + H* → C₃H₁₀OSi, +2.2 eV), but that uses up the acidic H, and so only thins it. What that leaves can differ from the calculated gap.", "without the inhibitor": "By r²SCAN+rVV10, on Ru(0001) the precursor binds by 4.5 eV and stays, and is assumed to be taken up at every collision, which is an upper limit, as any barrier on its way in is left out. On Ru(0001) its bound state already has a bond far longer than in the gas, and so is partly reacted. On SiO₂ the precursor is taken up by reacting (O–H* + TiBr₄ → O–TiBr₃* + HBr), at about 10^1 s⁻¹. On SiO₂ part of that reaction's way has no calculated top, so the rate may be too high. On SiO₂ that reaction may have an easier way than the one that is given, so the rate may be too low. Its calculated uptake is at least tenfold faster on Ru(0001) by all 3 methods. It's over 1 s⁻¹ on both by r²SCAN+rVV10 and optB88-vdW."}}}